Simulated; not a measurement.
{"formula": "WCrB", "space_group": "Pnma", "property": "optical response and colour of a metal", "method": {"name": "r²SCAN", "program": "dft", "known_error": "In our tests on 21 metals, its reflectance near 633 nm missed the measured one by 4 percentage points in the median, but by 19 to 28 in copper, TiN and AuAl₂, and in an earlier test by 38 in VN."}, "notes": ["The spectrum is that of independent particles, without local fields or spin–orbit coupling. The free electrons' damping isn't calculated, but taken as 0.1 eV. The transitions between bands are smeared by 0.1 eV, and their lifetimes, which would smooth peaks and dips, are left out.", "A reflectance is a flat surface's at normal incidence, and the colour is that of its mirror reflection in daylight. They and ε are means over polarisations. The film is free-standing and has that mean ε, and the sunlight is AM1.5G. The sphere is far smaller than the wavelength, and a value for a range is a mean over photon energy.", "The lowest plasmon is taken as the first energy at which ε₁ rises through zero with an ε₂ under 2, or under 5 if that zero is sharp.", "The remaining notes are on the crystal's structure and ground state.", "r²SCAN puts the magnetic metals Cr, Fe and Co too low in energy beside many of their compounds, so one that has been made can seem unstable, most of all where that element is among its competing phases."], "values": {"unscreened_plasma_energy_of_free_electrons_eV": 4.46, "least_unscreened_plasma_energy_over_polarisations_eV": 4.02, "polarisation_of_plasmon_and_onset": "along a", "lowest_plasmon_eV": null, "interband_onset_eV": null, "reflectance_percent": {"450 nm": 51, "550 nm": 52, "633 nm": 54, "650 nm": 54}, "permittivity_at_633_nm": {"ε1": 1.7, "ε2": 21}, "interband_ε2": {"0.5 eV": 129, "0.75 eV": 66, "1 eV": 42, "1.25 eV": 32, "1.5 eV": 25, "2 eV": 21, "3 eV": 18, "5 eV": 14}, "colour_CIELAB": {"L*": 77, "a*": 1, "b*": 1, "C*": 1}, "sunlight_absorbed_by_an_opaque_piece_percent": 39, "daylight_through_a_10_nm_film_percent": 21, "width_of_hyperbolic_range_eV": 0.0, "absorption_of_a_small_sphere_in_water_um2_per_um3": {"400 to 700 nm": 12, "700 to 1350 nm": 4.7}, "mean_interband_ε2_from_800_to_2500_nm": 51}, "structure": {"cell": {"a": 5.895, "b": 3.054, "c": 7.112}, "sites": [["W", "4c", 0.0313, 0.25, 0.1712], ["Cr", "4c", 0.1393, 0.25, 0.5565], ["B", "4c", 0.2637, 0.25, 0.8582]], "relaxed_in": "r²SCAN", "starting_structure": "a calculated one from the Alexandria database"}, "ground_state": {"method": "r²SCAN", "program": "dft", "energy_above_hull_meV_per_atom": 17, "magnetic_order": "none"}, "notes_on_the_results": {"notes": ["The free electrons' plasma energy is 4.46 eV (5.1 along a, 4.0 along b and 4.2 along c). The plasmon is given for light polarised along a, where the crystal conducts best. That polarisation's ε₁ first rises through zero at 1.93 eV, but with an ε₂ of 21 that is too damped to count as a plasmon. That polarisation has no plasmon up to 24 eV.", "For light polarised along a, the ε₂ of the transitions between bands is already over 1 at 0.3 eV, the lowest energy that is looked at, so no onset is given.", "The absorption of a small sphere of it in water has no strong, clear peak between 0.5 and 5 eV, but rises to 38 μm² per μm³ by 5 eV. The sphere's plasmon needs ε₁ near −3.5 and a small ε₂.", "From 2.68 eV to 3.42 eV, ε₁ is negative for one polarisation and positive for another, and that is the widest of several such stretches. But to count as hyperbolic it has to be larger in size than ε₂ in both, and no such range is 0.05 eV wide. Within that stretch it comes nearest at 2.88 eV, where ε is 3.7 + 18i along a, 6.3 + 18i along b and −2.2 + 20i along c."]}, "run_times": {"this_property": ["r²SCAN single point with independent-particle optics (12 atoms, 420 k-points, 105-point k-mesh for the optics, 147 bands, k·p interpolation between the k-points): 1.8 min on 4 vCPUs (AMD EPYC)."]}}